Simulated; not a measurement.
{"formula": "NaZnP", "space_group": "P4/nmm", "property": "Bader charges", "method": {"name": "r²SCAN, with Bader's analysis of the density", "program": "our DFT code", "known_error": "In our tests on over 100 crystals, our DFT code's and VASP's mean charges of an element differed by 0.01 e in the median, and by about 0.3 e at most, in perchlorates, where our DFT code's match a calculation with all the electrons."}, "notes": ["A Bader charge is not an oxidation state: in a salt it's usually smaller, and in an alloy it also counts how the atoms share the space.", "Our own script averages the atoms' charges, and gives any maximum of the density on a bond between two like atoms of a non-metal or metalloid to those atoms.", "The remaining notes are on the crystal's structure and ground state.", "A real form can lie above another if it is made at high pressure or temperature. DFT can also misrank two forms, as r²SCAN puts rutile above anatase, and hcp Co above bcc.", "The gap in r²SCAN is typically 20 to 30% too narrow, by our tests."], "caution": "The crystal's structure or ground state is in some doubt; see the notes after the results.", "values": {"mean_charges_e": {"Na": 0.83, "Zn": 0.58, "P": -1.41}, "mean_basin_volumes_Å3": {"Na": 9.7, "Zn": 13.5, "P": 32.6}}, "structure": {"origin_choice": 2, "cell": {"a": 4.03, "c": 6.864}, "sites": [["Na", "2c", 0.25, 0.25, 0.3552], ["Zn", "2a", 0.75, 0.25, 0], ["P", "2c", 0.25, 0.25, 0.7886]], "relaxed_in": "r²SCAN", "starting_structure": "a calculated one from the Materials Project"}, "ground_state": {"method": "r²SCAN", "program": "our DFT code", "energy_above_hull_meV_per_atom": 21, "magnetic_order": "none"}, "notes_on_the_results": {"notes": ["The remaining notes are on the crystal's structure and ground state.", "The crystal lies 21 meV per atom above another structure of this formula, one built by analogy with a form of KZnP, in space group P6_3/mmc."]}, "run_times": {"this_property": ["Our DFT code, r²SCAN single point with Bader charges (6 atoms, 384 k-points): 7 s on 4 vCPUs (AMD EPYC)."]}}